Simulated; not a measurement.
{"formula": "GeO2", "space_group": "Cc", "property": "dielectric response", "method": {"name": "r²SCAN perturbation theory, at 0 K", "program": "dft", "known_error": "In our tests against measurements, in r²SCAN, electronic permittivities of main-group and closed-shell compounds were typically 4% too high (65 crystals), and static ones under 20 were 4% off (85, mostly measured at room temperature)."}, "notes": ["The indices and the reflectance, at normal incidence, hold well below the gap and above the vibrations, and the polarisability is by Clausius and Mossotti's relation. A single permittivity is a mean over directions, and the single index and the reflectance follow from the mean electronic permittivity. The principal indices are listed lowest first, and the birefringence is their spread.", "Tensors have x along a and y in the plane of a and b, and a Born tensor is that of the atom at its site's listed position, with a row for each direction of the field. An element's sites are numbered in the structure's order.", "The listed frequencies are harmonic, at Γ and transverse, with each degenerate set given once. Stability away from Γ wasn't calculated.", "The static permittivity is for a cell that keeps its shape, so it leaves out any part from a piezoelectric strain.", "The remaining notes are on the crystal's structure and ground state.", "The gap in r²SCAN is typically 20 to 30% too narrow, by our tests."], "caution": "Some of these results are doubtful; see the notes after them.", "values": {"static_permittivity": 5.0, "electronic_permittivity": 2.61, "ionic_permittivity": 2.39, "refractive_index": 1.62, "principal_refractive_indices": [1.614, 1.614, 1.621], "birefringence": 0.007, "reflectance_below_the_gap": 0.055, "electronic_polarisability_Å3_per_formula_unit": 4.04, "static_permittivity_tensor": [[4.84, 0, -0.42], [0, 5.19, 0], [-0.42, 0, 4.97]], "electronic_permittivity_tensor": [[2.63, 0, 0], [0, 2.61, 0], [0, 0, 2.6]], "born_charges_e": [{"site": "Ge1", "mean": 3.37, "tensor": [[3.31, -0.36, -0.38], [0.44, 3.43, 0.24], [0.33, -0.51, 3.38]]}, {"site": "Ge2", "mean": 3.39, "tensor": [[3.39, -0.38, 0.27], [0.55, 3.32, 0.29], [-0.44, -0.29, 3.46]]}, {"site": "O1", "mean": -1.66, "tensor": [[-2.27, -0.62, -0.47], [-0.65, -1.51, -0.28], [-0.45, -0.25, -1.2]]}, {"site": "O2", "mean": -1.67, "tensor": [[-2.3, -0.67, 0.47], [-0.66, -1.41, 0.3], [0.49, 0.31, -1.3]]}, {"site": "O3", "mean": -1.74, "tensor": [[-1.07, -0.03, 0.11], [0.06, -1.1, -0.3], [0.1, -0.58, -3.06]]}, {"site": "O4", "mean": -1.69, "tensor": [[-1.07, -0.08, 0], [-0.03, -2.74, 0.57], [-0.03, 0.59, -1.28]]}], "infrared_active_frequencies_cm-1": [33, 51, 62, 150, 171, 174, 188, 220, 225, 264, 266, 278, 280, 288, 296, 303, 320, 388, 444, 466, 497, 550, 558, 567, 588, 840, 840, 861, 863, 888, 950, 974, 1009], "permittivity_that_each_adds": [0.02, 0.04, 0.04, 0.01, 0.0, 0.06, 0.06, 0.02, 0.09, 0.2, 0.07, 0.01, 0.52, 0.1, 0.17, 0.0, 0.06, 0.03, 0.03, 0.0, 0.02, 0.15, 0.03, 0.04, 0.03, 0.19, 0.02, 0.01, 0.17, 0.16, 0.01, 0.03, 0.0], "other_optical_frequencies_cm-1": [], "highest_polar_longitudinal_frequency_cm-1": 1017}, "measured": ["Measured on GeO2 (P42/mnm): electronic permittivity 4.4 (along c).", "Measured on GeO2 (rutile-type, P42/mnm): highest zone-centre phonon 873 cm⁻¹ (300 K, micro-Raman spectroscopy).", "Measured on GeO2 (rutile, P42/mnm): highest zone-centre phonon 870 cm⁻¹ (single crystal, nonpolarized backscattering Raman).", "Measured on GeO2 (rutile, P42/mnm): highest zone-centre phonon 870 cm⁻¹ (B2g Raman).", "Measured on GeO2 (quartz, P3121): refractive index 1.735.", "Measured on GeO2 (amorphous): refractive index 1.607 (at 589 nm).", "Measured on GeO2 (hexagonal, P3121): size of the birefringence 0.04.", "Measured on GeO2 (phase not stated): static permittivity 7.44 (in the basal plane, 298 K, infrared).", "Measured on GeO2 (P42/mnm): static permittivity 14.5 (single crystal, in the basal plane, infrared reflectance)."], "structure": {"cell": {"a": 5.12, "b": 8.881, "c": 8.526, "beta": 91.7}, "sites": [["Ge", "4a", 0, 0.1197, 0], ["Ge", "4a", 0.0051, 0.2192, 0.627], ["O", "4a", 0.3322, 0.1265, 0.0503], ["O", "4a", 0.3347, 0.2683, 0.6339], ["O", "4a", 0.404, 0.3148, 0.3158], ["O", "4a", 0.4158, 0.43, 0.0037]], "relaxed_in": "r²SCAN", "starting_structure": "a calculated one from the Alexandria database"}, "ground_state": {"method": "r²SCAN", "program": "dft", "energy_above_hull_meV_per_atom": 90, "magnetic_order": "none"}, "notes_on_the_results": {"notes": ["Of the 2.39 that the ions add to the mean permittivity, 0.52 comes from the vibration at 280 cm⁻¹ (kinetic energy 69% O and 31% Ge), 0.20 from that at 264 cm⁻¹ (80% O and 20% Ge) and 0.19 from that at 840 cm⁻¹ (90% O and 10% Ge). The polar vibrations' mean frequency, weighted by what each adds and taken over inverse squares, is 266 cm⁻¹. That leaves out those under 62 cm⁻¹, which together add only 0.06.", "The lowest optical vibration's kinetic energy is 65% O and 35% Ge, and the highest one's 91% O.", "The stiffness against its softest strain is too small, or too uncertain, to tell whether the structure is mechanically stable.", "The remaining notes are on the crystal's structure and ground state.", "The crystal lies 90 meV per atom above another structure of this formula, one from the Materials Project in space group P4_2/mnm."]}, "run_times": {"this_property": ["r²SCAN DFPT Γ-point phonons, permittivity and Born charges with their ground state (12 atoms, 48 k-points, further k-points of its own for the field's response): 31 s on 16 vCPUs (Intel Xeon)."]}}